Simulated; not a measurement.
{"formula": "WMo2", "space_group": "P-3m1", "property": "plasma frequency and Fermi velocity", "method": {"name": "r²SCAN", "program": "The DFT code and BoltzTraP2 26.3.1", "known_error": "In our tests on 28 metals, its plasma frequencies missed the measured ones by 13% in the median and were mostly too high, most of all in the magnets Fe and FeSn, at 1.7 and 2.6 times the measured."}, "notes": ["BoltzTraP2 interpolated the bands from 449 irreducible k-points. The sums over the Fermi surface are at 300 K, without spin–orbit coupling. The plasma frequency is Drude's, unscreened. All electrons are taken to have one mean free path λ, which isn't calculated. Correlations that make electrons heavier are left out."], "values": {"plasma_frequency_eV": 7.85, "rms_fermi_velocity_1e5_m_per_s": 8.81, "resistivity_times_mean_free_path_1e-16_ohm_m2": 7.36, "lowest_plasma_frequency_eV": 7.76, "highest_plasma_frequency_eV": 8.02, "resistivity_times_mean_free_path_along_best_axis_1e-16_ohm_m2": 7.01, "resistivity_times_mean_free_path_along_worst_axis_1e-16_ohm_m2": 7.55}, "structure": {"cell": {"a": 4.464, "c": 2.734}, "sites": [["W", "1a", 0, 0, 0], ["Mo", "2d", "1/3", "2/3", 0.3354]], "relaxed_in": "r²SCAN", "starting_structure": "a calculated one from the Alexandria database"}, "ground_state": {"method": "r²SCAN", "program": "dft", "energy_above_hull_meV_per_atom": 5, "magnetic_order": "none"}, "notes_on_the_results": {"notes": ["The plasma frequency is 7.76 eV in the ab plane and 8.02 along c, with a root mean square of 7.85. On their own k-mesh, these sums have 0.48 states per eV and atom at the Fermi level.", "The resistivity times λ is 7.55 × 10⁻¹⁶ Ω m² in the ab plane and 7.01 along c, with a harmonic mean of 7.36."]}, "run_times": {"this_property": ["r²SCAN single point with band energies, 3 runs (3 atoms, 1,050 k-points): from 6 s (bands at 192 k-points) to 8 s (bands at 320 k-points) on 4 vCPUs (AMD EPYC), summing to 21 s.", "BoltzTraP2, band interpolation and Boltzmann transport, 2 runs (3 atoms, 5 bands): 13 s (449 irreducible k-points) and 14 s (192 irreducible k-points) on 4 vCPUs (AMD EPYC).", "Together these used 3.2 vCPU-minutes."]}}